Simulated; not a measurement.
{"formula": "C10H13IO5S", "space_group": "P-1", "property": "relaxed structure and formation energy", "method": {"name": "r²SCAN+rVV10", "program": "dft", "known_error": "On molecular and organic crystals with hydrogen in our tests, none with a Hubbard U, it put 14 formation energies 0.1 eV per atom below their measured enthalpies, and made volumes 5% too small, on average. Its competing phases and elements may have used any of our builds. Put on one zero, their energies agreed within 0.13 meV per atom in nine of ten, but about one magnetic run in fifty ended in another state."}, "notes": ["The values with spin–orbit coupling rest on a further run, with no atom moved. All the others leave it out.", "The hull is built from a list of measured and predicted phases of these elements, in the same method. Most of those were relaxed by a learned potential and then loosely by DFT, which in a few left the potential's cell as it was.", "The formation energy leaves out zero-point energy, which matters with so much hydrogen.", "The cohesive energy is relative to free atoms, and not to free molecules.", "An organic compound can lie far above the hull and still keep, since its bonds change only over high barriers.", "The groups are judged by their atoms' distances, and leave out bonds to metals.", "A label such as C1 counts that element's sites, in the structure's order.", "The formation energy is relative to graphite, H₂ molecules, O₂ molecules, orthorhombic S₈ and solid I₂.", "Our list of phases has no other structure of this formula, so none was compared.", "In a crystal of molecules, the gap in r²SCAN+rVV10 was typically 35 to 45% narrower than by G₀W₀ in our tests."], "values": {"formation_energy_eV_per_atom": -0.221, "energy_above_hull_meV_per_atom": 353, "cohesive_energy_eV_per_atom": 4.43, "band_gap_eV": 2.84, "gap_is_direct": false, "least_direct_gap_eV": 2.86, "density_g_per_cm3": 1.99, "volume_Å3_per_atom": 10.35, "magnetic_order": "none", "formation_energy_with_spin_orbit_eV_per_atom": -0.219, "band_gap_with_spin_orbit_eV": 2.84, "least_direct_gap_with_spin_orbit_eV": 2.85, "covalent_groups_of_non_metals_per_formula_unit": {"C8H7IO4": 1, "C2H6OS": 1}, "dimensions_of_bonding": 0, "is_polar": false, "nearest_neighbours_Å": {"C–H": 1.08, "C–O": 1.22, "C–C": 1.38, "O–S": 1.52, "O–I": 1.8}, "neighbours": {"C1": "3 C (2 at 1.40 and 1 at 1.47 Å)", "C2, C5, C8 and C9": "1 H at 1.08 Å and 2 C at 1.38 to 1.40 Å (C–C–C 119 to 120°)", "C3": "2 C at 1.38 and 1.40 Å (121° apart) and 1 I at 2.15 Å", "C4": "2 O at 1.22 and 1.33 Å (123° apart) and 1 C at 1.47 Å", "C6 and C10": "3 H at 1.09 Å and 1 S at 1.79 Å", "C7": "3 H at 1.09 Å and 1 O at 1.45 Å", "H1, H2, H3, H4, H5, H6, H7, H8, H9, H10, H11, H12 and H13": "1 C at 1.08 to 1.09 Å", "O1": "2 C at 1.33 and 1.45 Å (116° apart)", "O2": "1 S at 1.52 Å", "O3": "1 C at 1.22 Å", "O4 and O5": "1 I at 1.80 to 1.82 Å", "S": "1 O at 1.52 Å and 2 C at 1.79 Å", "I": "2 O at 1.80 and 1.82 Å (102° apart) and 1 C at 2.15 Å"}, "lowest_mixture_of_other_formulas": [{"formula": "(H3O)I·3H2O", "space_group": "P2_1", "share_of_atoms": 0.467, "formation_energy_eV_per_atom": -0.954, "structure_is_by_analogy": true}, {"formula": "C", "share_of_atoms": 0.317}, {"formula": "H2O", "space_group": "R-3", "share_of_atoms": 0.1, "formation_energy_eV_per_atom": -1.067, "structure_is_from": "the Materials Project"}, {"formula": "CH4", "space_group": "I-43m", "share_of_atoms": 0.083, "formation_energy_eV_per_atom": -0.258, "structure_is_from": "the Materials Project"}, {"formula": "S", "share_of_atoms": 0.033}], "energy_above_that_mixture_meV_per_atom": 353}, "structure": {"cell": {"a": 7.89, "b": 8.819, "c": 9.995, "alpha": 81.13, "beta": 75.79, "gamma": 67.46}, "sites": [["C", "2i", -0.0002, 0.1841, 0.3956], ["C", "2i", 0.0436, 0.9471, 0.7825], ["C", "2i", 0.0666, 0.108, 0.2707], ["C", "2i", 0.1255, 0.2376, 0.4479], ["C", "2i", 0.1812, 0.7981, 0.5312], ["C", "2i", 0.1716, 0.6735, 0.0847], ["C", "2i", 0.1676, 0.3669, 0.6192], ["C", "2i", 0.2234, 0.93, 0.7077], ["C", "2i", 0.2916, 0.8564, 0.5823], ["C", "2i", 0.3044, 0.5037, 0.8538], ["H", "2i", 0.0101, -0.0027, 0.1191], ["H", "2i", 0.0347, 0.7174, 0.0561], ["H", "2i", 0.0748, 0.4471, 0.7001], ["H", "2i", 0.157, 0.6722, 0.1962], ["H", "2i", 0.1608, 0.5642, 0.8386], ["H", "2i", 0.2339, 0.7441, 0.4321], ["H", "2i", 0.2535, 0.7492, 0.0326], ["H", "2i", 0.2401, 0.4324, 0.5392], ["H", "2i", 0.2695, 0.2589, 0.6619], ["H", "2i", 0.3081, 0.9767, 0.7482], ["H", "2i", 0.3738, 0.3833, 0.8106], ["H", "2i", 0.3871, 0.5815, 0.8126], ["H", "2i", 0.4298, 0.8458, 0.5233], ["O", "2i", 0.0461, 0.318, 0.5623], ["O", "2i", 0.1594, 0.377, 0.092], ["O", "2i", 0.2893, 0.2108, 0.3904], ["O", "2i", 0.3128, 0.999, 0.0081], ["O", "2i", 0.4496, 0.8641, 0.2516], ["S", "2i", 0.2956, 0.4665, 0.0359], ["I", "2i", 0.3504, 0.06, 0.1611]], "relaxed_in": "r²SCAN+rVV10", "before_relaxation": {"source": "a measured one from the Crystallography Open Database", "space_group": "P-1", "cell": {"a": 8.036, "b": 9.012, "c": 10.097, "alpha": 81.28, "beta": 76.6, "gamma": 67.42}, "sites": [["C", "2i", 0.0097, 0.1787, 0.3916], ["C", "2i", 0.0393, 0.9433, 0.7871], ["C", "2i", 0.0724, 0.1046, 0.2681], ["C", "2i", 0.1376, 0.2256, 0.4454], ["C", "2i", 0.1693, 0.798, 0.5392], ["C", "2i", 0.1726, 0.6662, 0.0919], ["C", "2i", 0.1803, 0.3587, 0.6108], ["C", "2i", 0.2173, 0.9201, 0.7159], ["C", "2i", 0.281, 0.8482, 0.5928], ["C", "2i", 0.2914, 0.4962, 0.8698], ["H", "2i", 0.0042, 0.0089, 0.1279], ["H", "2i", 0.0526, 0.7061, 0.0649], ["H", "2i", 0.1078, 0.4323, 0.6828], ["H", "2i", 0.1554, 0.6704, 0.1908], ["H", "2i", 0.1638, 0.5438, 0.8567], ["H", "2i", 0.2144, 0.7478, 0.4553], ["H", "2i", 0.2424, 0.7336, 0.0447], ["H", "2i", 0.2456, 0.4131, 0.5385], ["H", "2i", 0.2693, 0.2629, 0.6492], ["H", "2i", 0.2952, 0.9537, 0.752], ["H", "2i", 0.3525, 0.3933, 0.8271], ["H", "2i", 0.3556, 0.5697, 0.8278], ["H", "2i", 0.4023, 0.8332, 0.5449], ["O", "2i", 0.0592, 0.3112, 0.5544], ["O", "2i", 0.1669, 0.3739, 0.109], ["O", "2i", 0.2989, 0.1897, 0.3944], ["O", "2i", 0.3121, 0.9992, 0.0086], ["O", "2i", 0.4423, 0.8555, 0.25], ["S", "2i", 0.2955, 0.4632, 0.047], ["I", "2i", 0.3493, 0.0494, 0.1632]]}}, "measured": ["Measured at 193 K: a = 8.036 Å, b = 9.012 Å, c = 10.097 Å, α = 81.28°, β = 76.60° and γ = 67.42° (Zhdankin et al., Chemical communications (Cambridge, England), 2004; COD 7102404). The relaxed volume is 5.2% smaller. In the measured cell, the relaxed fractional coordinates put every atom but H within 0.19 Å of its measured place, and every H within 0.32 Å. A measured place of H is often rough, above all where it was found with X-rays, which hardly see H and put it too near the atom that it is bonded to."], "notes_on_the_results": {"notes": ["DFT reaches this structure both by itself and after a learned potential has taken the relaxation's first steps. No distortion of lower symmetry was looked for, except any that an order of spins or orbitals brings, so the crystal may be unstable against one.", "Its volume ends 5% smaller than in the measured structure from which it began. The calculation leaves out thermal and zero-point expansion.", "The strongest bonds, judged by their lengths, form separate C₈H₇O₄I and C₂H₆OS groups, and the shortest contact between those is H–O at 2.18 Å. Between atoms other than H it is O–I at 2.68 Å.", "No moments survive from a start with parallel spins.", "The band gap is indirect, from the zone-boundary point k = (0, 0.5, 0.5) to a point near k = (−0.18, 0.22, 0.14). At their nearest, the two edges' k-points lie 0.29 Å⁻¹ apart. The least direct gap lies at the zone-boundary point k = (0, 0.5, 0). Here k is in the reciprocal axes of the conventional cell."]}, "run_times": {"relaxation_and_ground_state": ["The learned potential PET-MAD, first guess at the structure, which DFT may not use (60 atoms): 41 s on 4 vCPUs (Intel Xeon).", "r²SCAN+rVV10 single point, 3 runs (60 atoms): from 10 s (12 k-points) to 27 s (18 k-points, spin-polarised) on 16 vCPUs (Intel Xeon), summing to 57 s.", "r²SCAN+rVV10 relaxation, 3 runs (60 atoms): from 23 s (75 k-points, 2 steps) to 57 s (18 k-points, 15 steps) on 16 vCPUs (Intel Xeon), summing to 2.0 min.", "r²SCAN+rVV10 single point with band energies, 3 runs (60 atoms, 18 k-points): from 18 s (bands at 15 k-points) to 67 s (bands at 93 k-points) on 16 vCPUs (Intel Xeon), summing to 1.9 min.", "r²SCAN+rVV10+SOC single point with band energies (60 atoms, 12 k-points, bands at 14 k-points): 37 s on 16 vCPUs (Intel Xeon).", "Together these used 90 vCPU-minutes."]}}